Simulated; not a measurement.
{"formula": "Sr3AsP", "space_group": "C2/c", "property": "effective masses", "method": {"name": "r²SCAN+rVV10 without spin–orbit coupling or phonons, as the bare bands' conductivity masses, averaged over each edge's carriers at 300 K", "program": "The DFT code and BoltzTraP2 26.3.1", "known_error": "In our tests against HSE06 with spin–orbit coupling, r²SCAN's mean masses were 8% off for the electrons of 12 semiconductors and 13% off for the holes of nine, which were mostly too light."}, "notes": ["A carrier's mass is the harmonic mean over directions.", "The distance to the next band is the least at one k-point, among the states within 0.1 eV of the edge.", "The remaining notes are on the crystal's structure and ground state.", "The gap in r²SCAN+rVV10 is typically 20 to 30% too narrow, by our tests."], "values": {"electron_mass_mₑ": 0.28, "electron_masses_by_direction_mₑ": {"along b": 0.27, "at 7° from the normal to the bc plane": 0.28, "at 7° from c": 0.29}, "electron_density_of_states_mass_mₑ": 0.27, "effective_density_of_conduction_states_at_300_K_per_cm3": 3.5e+18, "conduction_bottom_at": "Γ", "distance_to_the_next_conduction_band_eV": 0.7, "hole_mass_mₑ": 1.5, "hole_masses_by_direction_mₑ": {"at 24° from [101]": 0.71, "at 13° from [10−1]": 2.7, "along b": 4.2}, "hole_density_of_states_mass_mₑ": 1.7, "effective_density_of_valence_states_at_300_K_per_cm3": 5.6e+19, "valence_top_at": "Γ", "distance_to_the_next_valence_band_eV": 0.1}, "structure": {"cell": {"a": 15.73, "b": 11.02, "c": 7.953, "beta": 95.75}, "sites": [["Sr", "8f", 0.0847, 0.1326, 0.1087], ["Sr", "8f", 0.1183, 0.4644, 0.9579], ["Sr", "8f", 0.179, 0.1613, 0.6311], ["As", "4e", 0, 0.3564, 0.25], ["As", "4e", 0, 0.8964, 0.25], ["P", "8f", 0.2453, 0.4115, 0.7048]], "relaxed_in": "r²SCAN+rVV10", "starting_structure": "a calculated one from the Alexandria database"}, "ground_state": {"method": "r²SCAN+rVV10", "program": "dft", "energy_above_hull_meV_per_atom": 100, "magnetic_order": "none"}, "notes_on_the_results": {"notes": ["The remaining notes are on the crystal's structure and ground state.", "Another structure of this formula, one from Alexandria in space group P2_1/c, lies 70 meV per atom below the crystal."]}, "run_times": {"this_property": ["r²SCAN+rVV10 single point with band energies, 6 runs (20 atoms, 18 k-points): from 16 s (bands at 27 k-points) to 69 s (bands at 320 k-points) on 16 vCPUs (Intel Xeon), summing to 4.4 min.", "BoltzTraP2, band interpolation and Boltzmann transport (20 atoms, 9 bands, 357 irreducible k-points): 9 s on 4 vCPUs (Intel Xeon).", "Together these used 70 vCPU-minutes."]}}